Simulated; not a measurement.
{"formula": "CuMnTiS4", "space_group": "Imma", "property": "plasma frequency and Fermi velocity", "method": {"name": "r²SCAN", "program": "The DFT code and BoltzTraP2 26.3.1", "known_error": "In our tests on 28 metals, its plasma frequencies missed the measured ones by 13% in the median and were mostly too high, most of all in the magnets Fe and FeSn, at 1.7 and 2.6 times the measured."}, "notes": ["BoltzTraP2 interpolated the bands from 2471 irreducible k-points. The sums over the Fermi surface are at 300 K, without spin–orbit coupling. The plasma frequency is Drude's, unscreened. All electrons are taken to have one mean free path λ, which isn't calculated. Correlations that make electrons heavier are left out.", "These are the figures of the magnetic order that is given, and can change much with that order.", "The remaining notes are on the crystal's structure and ground state.", "Without a U, r²SCAN can turn an insulating sulfide or selenide with moments into a metal, as r²SCAN did GaV₄S₈ in our tests, though most such metals had no gap in HSE06 either.", "r²SCAN can give a metal moments that are too large, or that the real one lacks, and can choose the wrong order."], "structure": {"cell": {"a": 7.018, "b": 7.142, "c": 9.919}, "sites": [["Cu", "4e", 0, 0.25, 0.6255], ["Mn", "4a", 0, 0, 0], ["Ti", "4c", 0.25, 0.25, 0.25], ["S", "8h", 0, 0.0115, 0.245], ["S", "8i", 0.2388, 0.25, 0.0064]], "relaxed_in": "r²SCAN", "starting_structure": "a calculated one, made by putting other elements into a structure from the Materials Project or the Crystallography Open Database and relaxing it with the learned potential PET-OMat"}, "values": {"plasma_frequency_eV": 1.5, "rms_fermi_velocity_1e5_m_per_s": 2.37, "resistivity_times_mean_free_path_1e-16_ohm_m2": 57.0, "lowest_plasma_frequency_eV": 1.31, "highest_plasma_frequency_eV": 1.67, "resistivity_times_mean_free_path_along_best_axis_1e-16_ohm_m2": 47.8, "resistivity_times_mean_free_path_along_worst_axis_1e-16_ohm_m2": 66.5, "spin_polarisation_of_current_percent": 92}, "ground_state": {"method": "r²SCAN", "program": "dft", "energy_above_hull_meV_per_atom": 3, "magnetic_order": "ferromagnetic"}, "notes_on_the_results": {"notes": ["The plasma frequency is 1.67 eV along a, 1.48 along b and 1.31 along c, with a root mean square of 1.50.", "The resistivity times λ is 47.8 × 10⁻¹⁶ Ω m² along a, 59.9 along b and 66.5 along c, with a harmonic mean of 57.0.", "The mean plasma frequency is 1.47 eV for the majority spin and 0.30 eV for the minority spin, which add in squares. In these sums the two spins have 0.26 and 0.01 states per eV and atom, with root-mean-square velocities of 2.35 and 2.90 × 10⁵ m/s. With one relaxation time, the current's spin polarisation is 92%, in favour of the majority spin."]}, "run_times": {"this_property": ["r²SCAN single point with band energies, 16 runs (14 atoms, 7×7×7 k-mesh, spin-polarised): from 16 s (bands at 58 k-points) to 46 s (bands at 320 k-points) on 16 vCPUs (AMD EPYC), summing to 9.6 min.", "BoltzTraP2, band interpolation and Boltzmann transport, 5 runs (14 atoms, 14 bands): from 3 s (58 irreducible k-points) to 42 s (2,471 irreducible k-points) on 4 vCPUs (AMD EPYC), summing to 62 s.", "Together these used 2.6 vCPU-hours."]}}